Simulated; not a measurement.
{"formula": "Fe2Si", "space_group": "P4/mmm", "property": "optical response and colour of a metal", "method": {"name": "r²SCAN", "program": "dft", "known_error": "In our tests on 21 metals, its reflectance near 633 nm missed the measured one by 4 percentage points in the median, but by 19 to 28 in copper, TiN and AuAl₂, and in an earlier test by 38 in VN."}, "notes": ["The spectrum is that of independent particles, without local fields or spin–orbit coupling. The free electrons' damping isn't calculated, but taken as 0.1 eV. The transitions between bands are smeared by 0.1 eV, and their lifetimes, which would smooth peaks and dips, are left out.", "A reflectance is a flat surface's at normal incidence, and the colour is that of its mirror reflection in daylight. They and ε are means over polarisations. The film is free-standing and has that mean ε, and the sunlight is AM1.5G. The sphere is far smaller than the wavelength, and a value for a range is a mean over photon energy. The dip is the lowest clear local minimum from 390 to 750 nm, and its place is only rough.", "These are the figures of the magnetic order that is given, and can change much with that order. The plasma energy and colour can be far off if the moments are false.", "The lowest plasmon is taken as the first energy at which ε₁ rises through zero with an ε₂ under 2, or under 5 if that zero is sharp. The strongest peak of energy loss can lie far higher. Over 8 eV ε₁ often grazes zero, so the plasmon can be many eV wide, and another zero could have counted. Its energy hasn't been tested against measurement.", "The remaining notes are on the crystal's structure and ground state.", "r²SCAN puts the magnetic metals Cr, Fe and Co too low in energy beside many of their compounds, so one that has been made can seem unstable, most of all where that element is among its competing phases.", "r²SCAN can give a metal moments that are too large, or that the real one lacks, and can choose the wrong order."], "caution": "The crystal's structure or ground state is in some doubt; see the notes after the results.", "structure": {"cell": {"a": 2.794, "c": 8.235}, "sites": [["Fe", "1a", 0, 0, 0], ["Fe", "1d", 0.5, 0.5, 0.5], ["Fe", "2g", 0, 0, 0.3264], ["Si", "2h", 0.5, 0.5, 0.1653]], "relaxed_in": "r²SCAN", "starting_structure": "a calculated one from the Alexandria database"}, "values": {"unscreened_plasma_energy_of_free_electrons_eV": 3.91, "least_unscreened_plasma_energy_over_polarisations_eV": 2.94, "polarisation_of_plasmon_and_onset": "across c", "lowest_plasmon_eV": 22.27, "interband_onset_eV": null, "reflectance_percent": {"450 nm": 51, "550 nm": 52, "633 nm": 54, "650 nm": 54}, "permittivity_at_633_nm": {"ε1": 4.0, "ε2": 23}, "dip_in_reflectance": {"wavelength_nm": 490, "reflectance_percent": 49}, "interband_ε2": {"0.5 eV": 28, "0.75 eV": 34, "1 eV": 30, "1.25 eV": 23, "1.5 eV": 25, "2 eV": 23, "3 eV": 18, "5 eV": 6.6}, "colour_CIELAB": {"L*": 77, "a*": 2, "b*": 1, "C*": 2}, "sunlight_absorbed_by_an_opaque_piece_percent": 45, "daylight_through_a_10_nm_film_percent": 22, "width_of_hyperbolic_range_eV": 0.0, "absorption_of_a_small_sphere_in_water_um2_per_um3": {"400 to 700 nm": 12, "700 to 1350 nm": 4.6}, "mean_interband_ε2_from_800_to_2500_nm": 28}, "ground_state": {"method": "r²SCAN", "program": "dft", "energy_above_hull_meV_per_atom": 74, "magnetic_order": "ferrimagnetic"}, "notes_on_the_results": {"notes": ["The free electrons' plasma energy is 3.91 eV (4.3 across c and 2.9 along c). The plasmon is given for light polarised across c, where the crystal conducts best. That polarisation's ε₁ first rises through zero at 1.11 eV, but with an ε₂ of 25 that is too damped to count as a plasmon. The lowest zero that is sharp, or has little loss, is the plasmon at 22.27 eV.", "Up to 8 eV, the mean ε₂ of the transitions between bands has local peaks of 35 at 0.8 eV and 28 at 1.6 eV. For light polarised across c, the ε₂ of the transitions between bands is already over 1 at 0.3 eV, the lowest energy that is looked at, so no onset is given. A clear window, in which it stays under 1 just above the plasmon, is looked for only where the plasmon lies under 5 eV.", "Between 0.5 and 5 eV, a small sphere of it in water absorbs with its most prominent peak at 4.88 eV, where its cross-section for each volume is 51 μm² per μm³ and ε is 0.91 + 6.9i for the polarisation that absorbs most. The sphere's plasmon needs ε₁ near −3.5 and a small ε₂.", "From 0.51 eV to 1.11 eV, ε₁ is negative for one polarisation and positive for another, and that is the widest of several such stretches. But to count as hyperbolic it has to be larger in size than ε₂ in both, and no such range is 0.05 eV wide. Within that stretch it comes nearest at 0.57 eV, where ε is −17 + 45i across c and 8.8 + 24i along c.", "The remaining notes are on the crystal's structure and ground state.", "Another structure of this formula, one from the Materials Project in space group P-3m1, lies 55 meV per atom below the crystal."]}, "run_times": {"this_property": ["r²SCAN single point with independent-particle optics (6 atoms, 1,296 k-points, 42 empty bands, spin-polarised): 27 min on 4 vCPUs (AMD EPYC)."]}}